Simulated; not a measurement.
{"formula": "TiVO4", "space_group": "Cm", "property": "relaxed structure and formation energy", "method": {"name": "r²SCAN+U (U = 1.4 eV on Ti and 1 eV on V)", "program": "dft", "known_error": "On oxides and halides with a U in our tests, it missed measured formation enthalpies by 0.03 eV per atom and volumes by 1% on average. Its competing phases and elements may have used any of our builds. Put on one zero, their energies agreed within 0.13 meV per atom in nine of ten, but about one magnetic run in fifty ended in another state."}, "notes": ["A learned potential took the relaxation's first steps, and DFT finished it. No distortion of lower symmetry was looked for, except any that an order of spins or orbitals brings, so the crystal may be unstable against one.", "The hull is built from a list of measured and predicted phases of these elements, in the same method. Most of those were relaxed by a learned potential and then loosely by DFT, which in a few left the potential's cell as it was.", "The energies of the metals with a U, and of O₂, F₂ and Cl₂, each have a shift that is fitted to measured formation enthalpies.", "A label such as O1 counts that element's sites, in the structure's order.", "The formation energy is relative to Ti's fitted energy, V's fitted energy and O₂'s fitted energy.", "In our tests on six oxides and oxyhalides of Ti or V with one d electron, the gap in r²SCAN with a U was 0.1 to 0.7 eV too narrow in three, but about 0.8 too wide in the three whose measured gaps are only 0.1 to 0.2 eV.", "r²SCAN+U can choose the wrong magnetic order, or give one to a crystal that really has none.", "A U can give moments to a compound with one d electron that really has none, as it does the metal SrVO₃, and VO₂, whose ions really pair."], "caution": "Some of these results are doubtful; see the notes after them.", "structure": {"cell": {"a": 10.226, "b": 3.829, "c": 3.694, "beta": 110.49}, "sites": [["Ti", "2a", 0, 0, 0], ["V", "2a", 0.263, 0, 0.7097], ["O", "2a", 0.0526, 0, 0.5463], ["O", "2a", 0.223, 0, 0.214], ["O", "2a", 0.4612, 0, 0.9515], ["O", "2a", 0.8012, 0, 0.7953]], "relaxed_in": "r²SCAN+U (U = 1.4 eV on Ti and 1 eV on V)", "before_relaxation": {"source": "a calculated one from the Materials Project", "space_group": "Cm", "cell": {"a": 10.396, "b": 3.872, "c": 3.725, "beta": 110.54}, "sites": [["Ti", "2a", 0, 0, 0], ["V", "2a", 0.2623, 0, 0.722], ["O", "2a", 0.0515, 0, 0.5448], ["O", "2a", 0.2199, 0, 0.2112], ["O", "2a", 0.4607, 0, 0.9493], ["O", "2a", 0.802, 0, 0.7995]]}}, "values": {"formation_energy_eV_per_atom": -2.855, "energy_above_hull_meV_per_atom": 28, "band_gap_eV": 0.95, "gap_is_direct": false, "least_direct_gap_eV": 1.24, "density_g_per_cm3": 3.99, "volume_Å3_per_atom": 11.29, "magnetic_order": "ferromagnetic", "kind_of_order_is_decided_in_this_method": true, "net_moment_μB_per_formula_unit": 1.0, "dimensions_of_bonding": 3, "is_polar": true, "nearest_neighbours_Å": {"V–O": 1.73, "Ti–O": 1.9}, "neighbours": {"Ti": "6 O at 1.90 to 2.14 Å", "V": "6 O at 1.73 to 2.04 Å [VO₆ octahedron, uneven bonds, angles 75 to 108°]", "O1": "2 Ti at 1.90 and 1.93 Å and 1 V at 2.02 Å", "O2": "2 V at 1.73 and 2.04 Å and 1 Ti at 2.14 Å", "O3": "1 V at 1.91 Å and 2 Ti at 1.95 Å", "O4": "1 Ti at 1.90 Å and 2 V at 1.96 Å"}, "shortest_distances_of_other_pairs_Å": {"Ti–V": 2.98, "Ti–Ti": 3.69, "V–V": 3.69}, "lowest_mixture_of_other_formulas": [{"formula": "TiO2", "space_group": "I4_1/amd", "share_of_atoms": 0.5, "formation_energy_eV_per_atom": -3.301, "structure_is_from": "the Materials Project"}, {"formula": "VO2", "space_group": "P2_1/c", "share_of_atoms": 0.5, "formation_energy_eV_per_atom": -2.465, "structure_is_from": "our own calculations"}], "energy_above_that_mixture_meV_per_atom": 28}, "notes_on_the_results": {"notes": ["Through its 6 O, Ti shares edges with 4 V, and corners with 4 Ti (Ti–O–Ti 149 to 158°). Through its 6 O, V shares edges with 4 Ti, and corners with 4 V (V–O–V 156°).", "Another structure of this formula, one from Alexandria in space group C2/m, lies 23 meV per atom below the crystal. That structure has a formation energy of −2.878 eV per atom and 11.7 Å³ per atom, and is listed with 12 atoms in its primitive cell. On its own mesh of k-points, that structure's gap is 1.2 eV in r²SCAN+U (a full calculation may find another magnetic order, and a gap that differs by about 1 eV).", "The TiO₂ in the mixture lies 8 meV per atom below its usual form, which is in space group P4_2/mnm (COD 9001681).", "Another structure of this formula, one from the Materials Project in space group P2_1/c, lies 27 meV per atom above the crystal.", "Occupations of the d shells' natural orbitals, out of 1 for each spin, with U = 1.4 eV on Ti and 1 eV on V: Ti, majority 0.29, 0.28, 0.19 × 2, 0.14 and minority 0.28 × 2, 0.18, 0.17, 0.13; V, majority 0.97, 0.34, 0.30, 0.27, 0.22 and minority 0.30, 0.28, 0.19, 0.18, 0.11.", "The electrons with a U may settle in several states, and this is the lowest that a search found in this cell.", "The band gap is indirect, from a point near k = (0, 0.5, 0.5) to a point near k = (1, 0.21, 0). Both edges of the gap belong to the majority spin. The least direct gap within one spin lies at a point near k = (1, 0.27, 0). Here k is in the reciprocal axes of the conventional cell."]}, "run_times": {"relaxation_and_ground_state": ["The learned potential PET-OMat, first guess at the structure, which DFT may not use (6 atoms): 8 s on 4 vCPUs (Intel Xeon).", "r²SCAN+U single point, 13 runs: from 7 s (6 atoms, 256 k-points, light settings) to 23 s (6 atoms, 540 k-points, spin-polarised) on 4 vCPUs (AMD EPYC), summing to 2.7 min.", "r²SCAN+U single point, 6 runs (spin-polarised): from 11 s (12 atoms, 144 k-points, light settings) to 36 s (24 atoms, 144 k-points) on 16 vCPUs (AMD EPYC), summing to 1.8 min.", "r²SCAN+U search for the lowest filling of the orbitals, 2 runs (6 atoms, 32 k-points, spin-polarised, light settings): 5 to 11 s each on 4 vCPUs (AMD EPYC).", "r²SCAN+U relaxation, 3 runs (spin-polarised): from 11 s (6 atoms, 256 k-points, 8 steps) to 26 s (24 atoms, 36 k-points, 6 steps) on 16 vCPUs (AMD EPYC), summing to 53 s.", "r²SCAN+U single point with band energies (6 atoms, 576 k-points, bands at 433 k-points, spin-polarised): 18 s on 16 vCPUs (AMD EPYC).", "r²SCAN+U single point with band energies, 2 runs (6 atoms, 576 k-points, spin-polarised): 24 s (bands at 42 k-points) and 24 s (bands at 15 k-points) on 4 vCPUs (AMD EPYC).", "Together these used 63 vCPU-minutes."]}}